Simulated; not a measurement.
{"formula": "Sr2ZnGe2O7", "space_group": "P-42_1m", "property": "dielectric response", "method": {"name": "r²SCAN perturbation theory, at 0 K", "program": "dft", "known_error": "In our tests against measurements, in r²SCAN, electronic permittivities of main-group and closed-shell compounds were typically 4% too high (65 crystals), and static ones under 20 were 4% off (85, mostly measured at room temperature)."}, "notes": ["The indices and the reflectance, at normal incidence, hold well below the gap and above the vibrations, and the polarisability is by Clausius and Mossotti's relation. A single permittivity is a mean over directions, and the single index and the reflectance follow from the mean electronic permittivity. The principal indices are listed lowest first, and the birefringence is their spread.", "Tensors have x along a and y in the plane of a and b, and a Born tensor is that of the atom at its site's listed position, with a row for each direction of the field. An element's sites are numbered in the structure's order.", "The listed frequencies are harmonic, at Γ and transverse, with each degenerate set given once. Stability away from Γ wasn't calculated.", "The static permittivity is for a cell that keeps its shape, so it leaves out any part from a piezoelectric strain.", "The remaining notes are on the crystal's structure and ground state.", "The gap in r²SCAN is typically 20 to 30% too narrow, by our tests."], "values": {"static_permittivity": 9.21, "electronic_permittivity": 3.06, "ionic_permittivity": 6.15, "refractive_index": 1.75, "principal_refractive_indices": [1.748, 1.749, 1.749], "birefringence": 0.001, "reflectance_below_the_gap": 0.074, "electronic_polarisability_Å3_per_formula_unit": 17.2, "static_permittivity_tensor": [[10.2, 0, 0], [0, 10.2, 0], [0, 0, 7.3]], "electronic_permittivity_tensor": [[3.06, 0, 0], [0, 3.06, 0], [0, 0, 3.05]], "born_charges_e": [{"site": "Sr", "mean": 2.48, "tensor": [[2.39, 0.28, -0.14], [0.28, 2.39, -0.14], [-0.01, -0.01, 2.65]]}, {"site": "Zn", "mean": 2.03, "tensor": [[2.31, -0.04, 0], [0.04, 2.31, 0], [0, 0, 1.47]]}, {"site": "Ge", "mean": 2.93, "tensor": [[2.99, 0.04, 0.02], [0.04, 2.99, 0.02], [-0.01, -0.01, 2.82]]}, {"site": "O1", "mean": -2.01, "tensor": [[-2.19, 0.8, 0], [0.8, -2.19, 0], [0, 0, -1.64]]}, {"site": "O2", "mean": -1.76, "tensor": [[-1.55, -0.1, -0.02], [-0.1, -1.55, -0.02], [0.01, 0.01, -2.18]]}, {"site": "O3", "mean": -1.83, "tensor": [[-1.69, -0.22, 0.1], [-0.29, -2.21, -0.08], [0.1, 0.03, -1.6]]}], "infrared_active_frequencies_cm-1": [66, 105, 108, 120, 137, 149, 160, 176, 193, 200, 216, 226, 246, 278, 282, 310, 407, 409, 445, 482, 497, 509, 708, 710, 767, 771, 785, 853], "permittivity_that_each_adds": [0.01, 1.68, 0.18, 0.02, 0.33, 0.23, 0.25, 0.01, 0.45, 0.42, 0.29, 0.01, 0.08, 0.01, 0.01, 1.34, 0.03, 0.02, 0.05, 0.06, 0.0, 0.18, 0.2, 0.12, 0.05, 0.01, 0.07, 0.03], "other_optical_frequencies_cm-1": [62, 73, 111, 120, 131, 135, 142, 157, 215, 216, 225, 255, 304, 309, 364, 413, 461, 473, 524, 726, 770, 788, 795], "highest_polar_longitudinal_frequency_cm-1": 863}, "measured": ["Measured: static permittivity 8.51 (polycrystal, microwave dielectric measurement)."], "structure": {"cell": {"a": 8.153, "c": 5.33}, "sites": [["Sr", "4e", 0.1651, 0.6651, 0.4932], ["Zn", "2a", 0, 0, 0], ["Ge", "4e", 0.3569, 0.8569, 0.0474], ["O", "2c", 0, 0.5, 0.8198], ["O", "4e", 0.3616, 0.8616, 0.7245], ["O", "8f", 0.082, 0.1787, 0.7932]], "relaxed_in": "r²SCAN", "starting_structure": "a measured one from the Crystallography Open Database"}, "ground_state": {"method": "r²SCAN", "program": "dft", "energy_above_hull_meV_per_atom": 0, "magnetic_order": "none"}, "notes_on_the_results": {"notes": ["Of the 6.15 that the ions add to the mean permittivity, 1.68 comes from the vibration at 105 cm⁻¹ (kinetic energy 61% Sr, 18% Ge and 16% O) and 1.34 from that at 310 cm⁻¹ (77% O and 22% Ge). The polar vibrations' mean frequency, weighted by what each adds and taken over inverse squares, is 155 cm⁻¹.", "The lowest optical vibration's kinetic energy is 87% Sr, and the highest one's 95% O."]}, "run_times": {"this_property": ["r²SCAN DFPT Γ-point phonons, permittivity and Born charges with their ground state (24 atoms, 24 k-points, 96-point k-mesh for the field's response in a reduced basis): 4.9 min on 16 vCPUs (AMD EPYC)."]}}